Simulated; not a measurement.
{"formula": "ZrPd12Sn3", "space_group": "P4/mmm", "property": "plasma frequency and Fermi velocity", "method": {"name": "r²SCAN", "program": "The DFT code and BoltzTraP2 26.3.1", "known_error": "In our tests on 28 metals, its plasma frequencies missed the measured ones by 13% in the median and were mostly too high, most of all in the magnets Fe and FeSn, at 1.7 and 2.6 times the measured."}, "notes": ["BoltzTraP2 interpolated the bands from 540 irreducible k-points. The sums over the Fermi surface are at 300 K, without spin–orbit coupling. The plasma frequency is Drude's, unscreened. All electrons are taken to have one mean free path λ, which isn't calculated. Correlations that make electrons heavier are left out."], "structure": {"cell": {"a": 4.004, "c": 15.985}, "sites": [["Zr", "1a", 0, 0, 0], ["Pd", "1c", 0.5, 0.5, 0], ["Pd", "1d", 0.5, 0.5, 0.5], ["Pd", "2h", 0.5, 0.5, 0.2494], ["Pd", "4i", 0, 0.5, 0.1235], ["Pd", "4i", 0, 0.5, 0.3748], ["Sn", "1b", 0, 0, 0.5], ["Sn", "2g", 0, 0, 0.2513]], "relaxed_in": "r²SCAN", "starting_structure": "a calculated one from the Alexandria database"}, "values": {"plasma_frequency_eV": 2.58, "rms_fermi_velocity_1e5_m_per_s": 4.16, "resistivity_times_mean_free_path_1e-16_ohm_m2": 32.0, "lowest_plasma_frequency_eV": 2.16, "highest_plasma_frequency_eV": 2.77, "resistivity_times_mean_free_path_along_best_axis_1e-16_ohm_m2": 28.3, "resistivity_times_mean_free_path_along_worst_axis_1e-16_ohm_m2": 43.5}, "ground_state": {"method": "r²SCAN", "program": "dft", "energy_above_hull_meV_per_atom": 0, "magnetic_order": "none"}, "notes_on_the_results": {"notes": ["The plasma frequency is 2.77 eV in the ab plane and 2.16 along c, with a root mean square of 2.58. On their own k-mesh, these sums have 0.24 states per eV and atom at the Fermi level.", "The resistivity times λ is 28.3 × 10⁻¹⁶ Ω m² in the ab plane and 43.5 along c, with a harmonic mean of 32.0."]}, "run_times": {"this_property": ["r²SCAN single point with band energies, 7 runs (16 atoms, 196 k-points): from 6 s (bands at 40 k-points) to 54 s (bands at 540 k-points) on 16 vCPUs, summing to 3.7 min.", "BoltzTraP2, band interpolation and Boltzmann transport, 4 runs (16 atoms, 13 bands): from 3 s (40 irreducible k-points) to 5 s (540 irreducible k-points) on 4 vCPUs (AMD EPYC), summing to 14 s.", "Together these used 60 vCPU-minutes."]}}